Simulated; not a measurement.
{"formula": "C7H5CuN3O2", "space_group": "Pnma", "property": "Bader charges", "method": {"name": "r²SCAN+rVV10, with Bader's analysis of the density", "program": "our DFT code", "known_error": "In our tests on over 100 crystals, our DFT code's and VASP's mean charges of an element differed by 0.01 e in the median, and by about 0.3 e at most, in perchlorates, where our DFT code's match a calculation with all the electrons."}, "notes": ["Sites are numbered by element in the order of the structure's list, and are given only where an element's atoms differ by 0.05 e or more.", "A Bader charge is not an oxidation state: in a salt it's usually smaller, and in an alloy it also counts how the atoms share the space.", "Our own script averages the atoms' charges, and gives any maximum of the density on a bond between two like atoms of a non-metal or metalloid to those atoms.", "The remaining notes are on the crystal's structure and ground state.", "r²SCAN makes azides too stable beside N₂. So an azide can seem stable though the real one would release energy by giving off N₂.", "Without a U, the gap in r²SCAN+rVV10 of a compound with moments on an open d shell can be several times too narrow.", "r²SCAN+rVV10 can choose the wrong magnetic order, or give one to a crystal that really has none."], "caution": "The crystal's structure or ground state is in some doubt; see the notes after the results.", "structure": {"cell": {"a": 6.586, "b": 7.018, "c": 16.054}, "sites": [["Cu", "4a", 0, 0, 0], ["C", "4c", 0.0288, 0.25, 0.3944], ["C", "4c", 0.3249, 0.25, 0.0651], ["C", "4c", 0.4022, 0.25, 0.3129], ["C", "8d", 0.1222, 0.0779, 0.3736], ["C", "8d", 0.1917, 0.5781, 0.8328], ["O", "8d", 0.2471, 0.0889, 0.0505], ["N", "4c", 0.2544, 0.25, 0.6759], ["N", "4c", 0.3447, 0.25, 0.6152], ["N", "4c", 0.4465, 0.25, 0.5523], ["H", "4c", 0.5474, 0.25, 0.2813], ["H", "8d", 0.0467, 0.5547, 0.3884], ["H", "8d", 0.1229, 0.055, 0.8137]], "relaxed_in": "r²SCAN+rVV10", "starting_structure": "a measured one from the Crystallography Open Database"}, "values": {"mean_charges_e": {"Cu": 1.17, "C": 0.21, "O": -1.23, "N": -0.19, "H": 0.08}, "charges_of_unlike_sites_e": {"C1": -0.02, "C2": 1.69, "C3": -0.05, "C4": -0.03, "C5": -0.05, "N1": 0.03, "N2": -0.19, "N3": -0.42}, "mean_basin_volumes_Å3": {"Cu": 11.0, "C": 10.1, "O": 14.7, "N": 13.8, "H": 6.3}}, "ground_state": {"method": "r²SCAN+rVV10", "program": "our DFT code", "energy_above_hull_meV_per_atom": 318, "magnetic_order": "ferromagnetic", "kind_of_order_is_decided_in_this_method": false}, "notes_on_the_results": {"notes": ["The remaining notes are on the crystal's structure and ground state.", "Its volume ends 8% smaller than in the measured structure from which it began. The calculation leaves out thermal and zero-point expansion.", "The magnetic order is undecided, since the lowest states are too close to rank with confidence."]}, "run_times": {"this_property": ["Our DFT code, r²SCAN+rVV10 single point with Bader charges (72 atoms, 60 k-points, spin-polarised): 85 s on 16 vCPUs (AMD EPYC)."]}}